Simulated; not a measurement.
{"formula": "PtRhO4", "space_group": "P2/m", "property": "magnetic ground state among collinear orders", "method": {"name": "r²SCAN", "program": "dft", "known_error": "On oxides and halides that come out as metals without a U in our tests, it told rightly whether a magnet has a net moment or is an antiferromagnet in 25 of 44, and gave moments to 32 of 38 that have no magnetic order. Its competing phases and elements may have used any of our builds. Put on one zero, their energies agreed within 0.13 meV per atom in nine of ten, but about one magnetic run in fifty ended in another state."}, "notes": ["The moments are spins alone, and a site's is that within a sphere whose radius is about 0.4 of its atom's shortest bond. That holds only a third to three quarters of a 4d or 5d ion's spin.", "A label such as O1 counts that element's sites, in the structure's order.", "The values with spin–orbit coupling rest on a further run, with no atom moved and the spins started along c. All the others leave it out.", "Without a U, r²SCAN can turn an insulating oxide or halide with moments into a metal.", "The magnetic orders were compared without spin–orbit coupling, which is strong on Rh, and can change which is lowest.", "r²SCAN can give a metal moments that are too large, or that the real one lacks, and can choose the wrong order."], "caution": "Some of these results are doubtful; see the notes after them.", "structure": {"cell": {"a": 4.426, "b": 3.119, "c": 4.594, "beta": 90.11}, "sites": [["Pt", "1a", 0, 0, 0], ["Rh", "1h", 0.5, 0.5, 0.5], ["O", "2m", 0.2817, 0, 0.3341], ["O", "2n", 0.2238, 0.5, 0.836]], "relaxed_in": "r²SCAN", "starting_structure": "a calculated one from the Open Quantum Materials Database"}, "values": {"magnetic_order": "ferromagnetic", "kind_of_order_is_decided_in_this_method": false, "net_moment_μB_per_formula_unit": 1.0, "magnetisation_T": 0.18, "site_moments_μB": {"Pt": 0.1, "Rh": 0.38, "O1": 0.13, "O2": 0.07}, "spin_polarisation_at_fermi_level_percent": -87, "whole_band_gap_of_the_insulating_spin_eV": 0.63, "with_spin_orbit": {"sizes_of_spin_moments_μB": {"Rh": 0.37}, "net_spin_moment_μB_per_formula_unit": 0.97}, "without_it_on_the_same_k_points": {"sizes_of_spin_moments_μB": {"Rh": 0.37}, "net_spin_moment_μB_per_formula_unit": 1.0}, "list_of_orders": [{"order": "parallel spins", "energy_meV_per_magnetic_atom": 0}, {"order": "spins opposed in none of the Rh–Rh pairs at 3.12 Å, all at 4.43 Å and all at 4.59 Å", "energy_meV_per_magnetic_atom": 1.8}, {"order": "spins opposed in none of the Rh–Rh pairs at 3.12 Å, all at 4.43 Å and none at 4.59 Å", "energy_meV_per_magnetic_atom": 11.9}, {"order": "spins opposed in half of the Rh–Rh pairs at 3.12 Å, all at 4.43 Å and none at 4.59 Å (0.3 μB on Rh)", "energy_meV_per_magnetic_atom": 21}, {"order": "spins opposed in all of the Rh–Rh pairs at 3.12 Å, all at 4.43 Å and none at 4.59 Å (0.2 μB on Rh)", "energy_meV_per_magnetic_atom": 23}]}, "ground_state": {"method": "r²SCAN", "program": "dft", "energy_above_hull_meV_per_atom": 11}, "notes_on_the_results": {"notes": ["By their coarse meshes of k-points, the list's energies can be several meV off.", "The polarisation is averaged over about 0.1 eV, and is negative since it favours the minority spin.", "The magnetic order is undecided, since the lowest states are too close to rank with confidence. One of them has opposed spins and no net moment, and the values are for another.", "This is the lowest state found from 11 collinear starts. The list's distances and energies, per Rh, are from rougher runs with fewer k-points, on the structure relaxed from parallel spins. With the two compared states relaxed and with the full k-points, the best other state lies 0.8 meV per Rh higher. The list leaves out further states, from +31 up.", "It is a half-metal, with its gap in the majority spin. The polarisation's average reaches an edge of that gap, so the polarisation isn't a half-metal's 100% in the other spin, and the crystal may only be near one."]}}